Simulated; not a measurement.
{"formula": "YPt2Al5", "space_group": "Immm", "property": "orbital make-up of the electronic states", "method": {"name": "r²SCAN, with Löwdin's projections of the states", "program": "our DFT code", "known_error": "In our tests on 61 crystals, our DFT code and VASP agreed within 0.05 eV on a centre and 1 point on a share nine times in ten, but another choice of orbitals often changes a share by 10 to 60% of itself, and typically moves a centre by 0.1 eV, or by 0.3 for an early metal's d and 0.7 for a metal's p."}, "notes": ["Our DFT code projects the states on free atoms' orbitals, made orthogonal by Löwdin's method, and our own script averages over energy, so counts and shares are approximate.", "A shell's centre is the mean energy of the middle 80% of its filled states, over all its element's atoms, and its marks are the means around their 10% and 90% points. Its count includes its share of the bonds, so a formally empty shell has one too.", "Energies are from the Fermi level, and states are counted down to −12 eV, or −17 for Y 4d and Al 3p. A shell may have gaps between its marks, so its centre is a mean and needn't be a level. Weight in a distant band can pull a mark far out, and the centre too.", "Densities of states are of both spins, and are converged to about 5%, except beside narrow peaks and in dips. Those at the Fermi level are averaged over about 0.1 eV, so beside a steep edge they take in its tail.", "The rest of the states lies in shells that aren't named, such as most elements' outer s, or in no orbital, as between the atoms. Most metals' empty p shells aren't projected on, so their neighbours' counts and shares take in part of that weight.", "The d shell of Y is wide enough to take in part of the neighbours' states, so its weight in the filled states and at the Fermi level can be too high.", "These states are calculated without spin–orbit coupling, which would split Pt 5d."], "values": {"filled_shells": {"Y 4d": {"electrons_per_atom": 1.9, "centre_eV": -2.65, "lower_mark_eV": -6.3, "upper_mark_eV": -0.5}, "Pt 5d": {"electrons_per_atom": 9.0, "centre_eV": -4.65, "lower_mark_eV": -6.1, "upper_mark_eV": -2.7}, "Al 3p": {"electrons_per_atom": 2.2, "centre_eV": -4.03, "lower_mark_eV": -8.2, "upper_mark_eV": -0.9}}, "states_at_the_fermi_level_per_eV_per_atom": 0.26, "mean_states_per_eV_per_atom_in_ranges_from_the_fermi_level": {"−1.5 to 0 eV": 0.36, "−0.3 to 0 eV": 0.25, "0 to 0.3 eV": 0.28, "0 to 1.5 eV": 0.32}, "shares_at_the_fermi_level_percent": {"Al 3p": 48, "Y 4d": 20, "Pt 5d": 14, "the rest": 18}, "states_at_the_fermi_level_per_eV_per_atom_of_its_element": {"Y 4d": 0.42, "Pt 5d": 0.15, "Al 3p": 0.2}}, "structure": {"cell": {"a": 3.997, "b": 7.388, "c": 9.659}, "sites": [["Y", "2a", 0, 0, 0], ["Pt", "4j", 0.5, 0, 0.2493], ["Al", "2d", 0.5, 0, 0.5], ["Al", "8l", 0, 0.1879, 0.3486]], "relaxed_in": "r²SCAN", "starting_structure": "a calculated one from the Alexandria database"}, "ground_state": {"method": "r²SCAN", "program": "our DFT code", "energy_above_hull_meV_per_atom": 86, "magnetic_order": "none"}, "notes_on_the_results": {"notes": ["Within 1.5 eV of the Fermi level the density of states, per eV and atom and averaged over about 0.1 eV, is highest (0.48) at the upper end of that range. Within 1.5 eV of the Fermi level it is lowest (0.24) at −0.30 eV."]}, "run_times": {"this_property": ["Our DFT code, r²SCAN single point with density of states (8 atoms, 10×10×10 k-mesh, 19×19×19 k-mesh for the density of states): 21 s on 16 vCPUs (AMD EPYC)."]}}